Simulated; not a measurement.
{"material": "amorphous W₆₄Fe₁₈P₁₁N₇", "nominal_atomic_percent": {"Fe": 18.0, "N": 7.0, "P": 11.0, "W": 64.0}, "how_its_cells_were_made": "The learned potential PET-OMat-S 1.0 cooled 6 melts of about 100 atoms (starting temperature 4200 to 4500 K) at 91 to 98 K/ps, with its pressure corrected to DFT's, to 45% of their starting temperature, and then to 300 K in a few ps. VASP, in r²SCAN at one k-point, with collinear spin from a ferromagnetic start, then relaxed each glass's atoms and volume at 0 K. Springs keep nitrogen atoms from pairing while a cell is hot, so a real melt might lose that nitrogen as gas. So fast a quench leaves more disorder than a real glass has, and the composition may really crystallise or unmix.", "cell": "Number 4 of 6. One cell's values scatter about the glass's.", "atoms_in_the_cell": {"Fe": 18, "N": 7, "P": 11, "W": 64}, "structure": {"method": "A learned potential's quench, relaxed in r²SCAN by VASP.", "cubic_cell_side_angstrom": 11.263, "positions_angstrom": {"Fe": [[3.15, 1.28, 1.14], [6.01, 8.34, 10.84], [9.4, 8.72, 8.65], [4.61, 3.26, 9.39], [8.6, 0.28, 5.54], [1.97, 0.91, 3.13], [10.26, 4.07, 6.27], [5.14, 1.02, 2.52], [4.49, 7.69, 1.42], [1.94, 0.24, 7.02], [1.36, 5.32, 10.68], [4.27, 8.09, 8.79], [5.25, 2.83, 7.16], [2.7, 4.79, 6.63], [6.52, 3.22, 2.1], [7.23, 1.3, 0.75], [9.93, 2.41, 4.51], [3.67, 6.46, 10.45]], "N": [[3.0, 3.33, 1.05], [7.03, 8.72, 4.85], [2.52, 8.2, 7.71], [3.12, 8.42, 10.45], [10.8, 7.2, 8.44], [0.07, 2.04, 3.12], [0.0, 9.98, 8.82]], "P": [[6.14, 10.98, 10.63], [3.88, 9.45, 4.82], [3.69, 3.29, 5.43], [8.51, 5.04, 6.92], [4.24, 6.36, 5.23], [2.13, 0.26, 10.68], [2.9, 4.66, 9.04], [5.9, 6.51, 9.64], [0.73, 5.33, 5.92], [0.64, 6.77, 2.66], [5.93, 3.03, 11.16]], "W": [[5.79, 8.16, 6.44], [4.68, 5.83, 7.7], [2.23, 2.71, 10.43], [10.47, 5.24, 3.83], [8.75, 0.14, 8.13], [4.14, 0.54, 8.9], [10.98, 3.2, 10.73], [3.21, 5.37, 1.42], [6.57, 9.77, 8.54], [1.44, 6.57, 8.38], [7.21, 7.68, 1.74], [1.13, 3.44, 1.99], [10.94, 10.15, 6.86], [3.73, 9.9, 7.12], [8.32, 9.44, 10.78], [3.66, 10.21, 2.51], [8.45, 9.14, 6.29], [8.31, 3.72, 11.03], [6.36, 5.06, 5.9], [10.84, 8.39, 4.38], [8.14, 6.88, 4.37], [9.34, 2.77, 8.58], [2.71, 7.73, 3.33], [9.54, 2.78, 1.96], [1.97, 9.57, 9.18], [6.33, 10.17, 1.7], [5.54, 5.39, 3.22], [9.9, 7.99, 1.66], [7.86, 2.54, 6.49], [1.75, 7.82, 0.57], [6.75, 1.67, 9.23], [5.84, 5.36, 0.47], [9.31, 1.03, 10.61], [10.79, 1.51, 6.61], [7.78, 1.12, 3.3], [6.93, 4.39, 8.77], [1.59, 10.25, 4.86], [3.71, 3.03, 3.01], [5.46, 8.07, 3.68], [10.83, 7.46, 10.42], [8.18, 6.61, 10.7], [10.66, 0.16, 3.86], [10.21, 6.97, 6.54], [2.68, 2.35, 7.56], [0.8, 9.75, 2.21], [1.75, 7.65, 5.88], [5.86, 2.53, 4.64], [10.59, 5.46, 0.87], [0.36, 0.97, 1.04], [3.98, 10.05, 11.2], [8.24, 5.34, 2.04], [0.36, 0.85, 9.07], [9.21, 10.89, 1.53], [3.67, 0.81, 5.1], [9.94, 5.33, 9.11], [2.33, 5.2, 4.03], [8.56, 9.55, 3.6], [7.57, 7.02, 7.9], [11.08, 10.0, 10.93], [1.2, 2.84, 4.86], [6.11, 10.67, 4.43], [6.17, 0.39, 6.82], [8.09, 3.98, 4.21], [0.68, 3.82, 8.17]]}}, "density": {"method": "The volume that VASP's r²SCAN gave after the learned potential's quench.", "known_error": "Against 31 measured amorphous metals it was 3% high on average, and its root-mean-square error in a change was 9%.", "g_per_cm3": 15.4}}